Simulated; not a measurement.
{"conductor": "Cu (fcc)", "grain_boundary": "asymmetric 52.2° boundary (3 -4 0)/(2 -11 10) (Σ75)", "guest": "F", "series": ["F at the asymmetric 52.2° boundary (3 -4 0)/(2 -11 10) (Σ75) of Cu (fcc)", "2.09 guests per nm² at the asymmetric 52.2° boundary (3 -4 0)/(2 -11 10) (Σ75) of Cu (fcc)"], "method_of_the_energies": "Plane-wave PAW DFT in our DFT code, at 0 K, without vibrations or spin–orbit coupling. The periodic cell has 251 atoms, and two boundaries about 15 Å apart, which an inversion makes alike. r²SCAN relaxed its atoms (to 0.015 eV/Å, on a coarser mesh, and without the program's test for saddles) and its third vector. The energies are single points on a mesh of 20 k-points in the whole zone, in a single layer along the normal, with a Gaussian smearing of 0.15 eV extrapolated to none, and with the search for lower electronic states on. Those in PBEsol and RPBE are on r²SCAN's structures, scaled evenly to each method's own bulk volume. The plane waves fade out smoothly around 570 eV in r²SCAN, 510 eV in PBEsol and 510 eV in RPBE. The segregation energy is the mean cost of moving a guest to the boundary from the perfect crystal, so a negative one favours the boundary. In the perfect crystal the guest has the lowest of 3 forms that r²SCAN relaxed, in holes that a learned potential proposed or in an atom's place. That cell is fixed, and has 144 sites and 78 k-points. Any of the host's atoms that are gained or lost count at the bulk's energy. The clean boundary has the same cutoffs and k-points.", "method_of_the_resistance": "Landauer transmission at zero bias between two semi-infinite perfect crystals, from plane-wave PAW DFT in our DFT code, in r²SCAN, PBEsol and LAK (the meta-GGA of Lebeda, Aschebrock and Kümmel), all on one structure. The junction's potential comes from a slab of 379 atoms, with about 15 Å or more of each crystal, k-points that span 38 Å or more, a Gaussian smearing of 0.1 eV and no search for lower electronic states. Each crystal's potential comes from a bulk run of its own. The plane waves fade out smoothly around 570 eV in r²SCAN, 510 eV in PBEsol and 570 eV in LAK. The conductance per area, G, is averaged over the electrons' energies at 300 K, with the atoms at rest, and is summed over 62 inequivalent k-points in r²SCAN, on a fixed mesh of 12×10. With G₁ and G₂ the perfect crystals' ballistic conductances, the specific resistance is 1/G − (1/G₁ + 1/G₂)/2, a formula that takes the arriving electrons' directions to be randomised. 1 fΩ m² is 10⁻¹⁵ Ω m². The junction is one boundary of the periodic cell, cut midway to the next on each side, and not relaxed again. The program's second, refined self-consistent run was left out.", "structure_found_by": "The clean boundary is the lowest that r²SCAN relaxed after a search on learned potentials. Each of its repeats was given 2 guests. 2 independent searches, and one more from their best, made 2,912 trials on the learned NEP89 and PET-MAD-XS, many with annealing, that varied the guests' places and the host's atoms. The learned PET-MAD ranked the best, and another learned potential annealed the lowest again. r²SCAN relaxed 7 candidates, and this is the lowest that ended soundly, as the relaxation's mesh ranked them. No larger repeat was tried, and the search kept the boundary to a layer about 10 Å thick. The host could rebuild, so the added resistance includes any change of the host's own form, and the segregation energy any gain that the clean boundary's search had missed.", "tests": "For three lone O and C atoms at such boundaries in Ru and Cu, finer meshes at the boundary changed the segregation energy by at most 0.025 eV (2.5%). A finer sum over k-points, with 15 Å of each crystal in place of 11, changed the added resistance by at most 3% of itself. Thicker grains weren't tested with a guest. Without one, grains about 1.7 times as thick changed the resistance by 7% in MoSi2, by 4% in Cu and by under 2% in seven other conductors. On 15 ordered grain boundaries in 11 conductors, 25 Å of each crystal in the slab changed the resistance by at most 0.5%. As a second code, SIESTA with TBtrans repeated 21 of our smaller general boundaries and faults in PBEsol, on the same structures and by the same formula. Of those, 9 had guests, and all were drawn at random. Our DFT code's whole resistance differed from SIESTA's by a median 0.9%, and by at most 19%.", "lab_check": "We found no usable measurement of what a known amount of an impurity adds to a boundary's resistance. On elemental metals' clean boundaries this method missed its lab check, as in earlier studies, since real polycrystals resisted up to several times as much. These energies haven't been compared with measurements.", "geometry": {"chosen": "At random, from the boundaries with unlike planes on the two sides that fit a small periodic cell, are turned by over 15° and lie over 10° from a symmetric one, leaving out those near Σ3 to Σ11. It stands for a general boundary, but isn't a draw from a real film's.", "lower grain": {"plane": "(3 -4 0)", "along_x": "[4 3 1]"}, "upper grain": {"plane": "(2 -11 10)", "along_x": "[5 0 -1]"}, "disorientation_deg": 52.2, "that_smallest_equivalent_rotation's_axis_from_the_boundary's_normal_deg": 90, "sigma": 75, "largest_strain_of_either_grain_in_the_plane_percent": 0.0, "r²SCAN_lattice_constants_A": [3.576, 3.576, 3.576]}, "doubts": ["The added resistance includes any change of the host's own form, which wasn't told apart from the guests' effect."], "guests_per_nm2": 2.09, "segregation_energy_eV": {"r²SCAN": -1.36, "PBEsol": -1.28, "RPBE": -1.13}, "resistance": {"r²SCAN": {"specific_resistance_fOhm_m2": 0.336, "conductance_per_fOhm_m2": 0.8391, "perfect_crystal's_ballistic_conductance_per_fOhm_m2": 1.17, "percent_of_channels_reflected": 28.2, "percent_that_must_reflect_for_want_of_a_channel_at_the_same_wavevector_of_this_cell": 3.0, "change_in_the_resistance_on_every_other_k_point_percent": -0.7}, "PBEsol": {"specific_resistance_fOhm_m2": 0.329, "conductance_per_fOhm_m2": 0.8442, "perfect_crystal's_ballistic_conductance_per_fOhm_m2": 1.17, "percent_of_channels_reflected": 27.8, "percent_that_must_reflect_for_want_of_a_channel_at_the_same_wavevector_of_this_cell": 3.0, "change_in_the_resistance_on_every_other_k_point_percent": -0.7}, "LAK": {"specific_resistance_fOhm_m2": 0.343, "conductance_per_fOhm_m2": 0.8329, "perfect_crystal's_ballistic_conductance_per_fOhm_m2": 1.17, "percent_of_channels_reflected": 28.6, "percent_that_must_reflect_for_want_of_a_channel_at_the_same_wavevector_of_this_cell": 3.0, "change_in_the_resistance_on_every_other_k_point_percent": -0.8}}, "its_range_across_methods_as_percent_of_their_mean": 4.2, "resistivity_that_one_such_boundary_across_a_line_every_10_nm_would_add_uOhm_cm": {"r²SCAN": 3.36, "PBEsol": 3.29, "LAK": 3.43}, "the_clean_boundary": {"r²SCAN_energy_J_m2": 0.93, "specific_resistance_fOhm_m2": {"r²SCAN": 0.196, "PBEsol": 0.195, "LAK": 0.202}}, "added_resistance": {"fOhm_m2": {"r²SCAN": 0.14, "PBEsol": 0.134, "LAK": 0.141}, "as_percent_of_the_clean": {"r²SCAN": 71.4, "PBEsol": 68.6, "LAK": 70.0}, "agreement": "Every method has the resistance rise.", "fOhm_m2_on_every_other_k_point": {"r²SCAN": 0.135, "PBEsol": 0.129, "LAK": 0.137}}, "the_boundary": {"about": "In r²SCAN, against the perfect crystal with as many atoms. An atom is disturbed if its dozen or so nearest neighbours lie, as a root mean square, over 0.25 Å from their places on either side. Those counts, the distances and the holes are of the host's atoms alone. A guest's neighbours reach to 1.25 times its shortest bond to another element, allowing for the atoms' sizes.", "guests": [{"height_over_the_boundary's_plane_A": -0.2, "neighbours_A": [["Cu", 2.05], ["Cu", 2.07], ["Cu", 2.12], ["Cu", 2.16]], "Voronoi_volume_A3": 11.7, "Bader_charge_e": -0.77}, {"height_over_the_boundary's_plane_A": 0.4, "neighbours_A": [["Cu", 2.06], ["Cu", 2.12], ["Cu", 2.12], ["Cu", 2.29]], "Voronoi_volume_A3": 11.7, "Bader_charge_e": -0.77}], "the_guest_in_the_bulk": {"sort": "in an atom's place", "neighbours_A": [["Cu", 2.24], ["Cu", 2.27], ["Cu", 2.28], ["Cu", 2.55], ["Cu", 2.57], ["Cu", 2.58], ["Cu", 2.6], ["Cu", 2.61], ["Cu", 2.62]], "Voronoi_volume_A3": 11.7, "Bader_charge_e": -0.76}, "host's_atoms_gained_by_each_repeat": -1, "with_the_guests": {"repeat's_area_A2": 95.9, "excess_volume_A3_per_A2": 0.44, "disturbed_atoms_per_nm2": 37.5, "thickness_of_their_layer_A": 5.8, "change_in_pairs_within_3.05_A_per_nm2": {"Cu–Cu": -20.9}, "shortest_distances_A": {"Cu–Cu": {"here": 2.3, "in_the_bulk": 2.53}}, "roomiest_hole's_distance_to_its_atoms_A": {"here": 2.26, "in_the_bulk": 1.79}}, "clean": {"repeat's_area_A2": 95.9, "excess_volume_A3_per_A2": 0.21, "disturbed_atoms_per_nm2": 38.6, "thickness_of_their_layer_A": 5.9, "change_in_pairs_within_3.05_A_per_nm2": {"Cu–Cu": -10.4}, "shortest_distances_A": {"Cu–Cu": {"here": 2.29, "in_the_bulk": 2.53}}, "roomiest_hole's_distance_to_its_atoms_A": {"here": 2.0, "in_the_bulk": 1.79}}}, "structure": {"repeat_in_the_plane_A": [[9.1162, 0.0, 0.0], [2.1037, 10.5187, 0.0]], "lower_crystal": {"fills_the_heights_below_A": -0.179, "vectors_A": [[0.7012, 3.5062, 0.0], [-8.415, 3.5062, 0.0], [-2.4544, 0.4909, 0.3576]], "atoms_A": [["Cu", 0.0, 0.0, 0.0]]}, "atoms_between_A": [["Cu", 0.696, 3.504, -0.015], ["Cu", 0.0, 0.0, 0.0], ["Cu", 1.408, 7.014, 0.015], ["Cu", 6.654, 0.49, 0.348], ["Cu", 8.065, 7.506, 0.351], ["Cu", 7.358, 3.998, 0.362], ["Cu", 5.613, 7.997, 0.718], ["Cu", 4.909, 4.489, 0.717], ["Cu", 4.204, 0.977, 0.723], ["Cu", 2.456, 4.987, 1.058], ["Cu", 1.749, 1.466, 1.07], ["Cu", 3.16, 8.485, 1.079], ["Cu", 8.403, 1.959, 1.415], ["Cu", 9.811, 8.975, 1.429], ["Cu", 9.117, 5.482, 1.433], ["Cu", 5.954, 2.454, 1.782], ["Cu", 6.664, 5.971, 1.788], ["Cu", 7.354, 9.462, 1.79], ["Cu", 4.212, 6.46, 2.137], ["Cu", 3.505, 2.945, 2.153], ["Cu", 4.904, 9.945, 2.17], ["Cu", 1.044, 3.446, 2.451], ["Cu", 2.442, 10.434, 2.487], ["Cu", 1.756, 6.959, 2.515], ["Cu", 6.994, 0.405, 2.855], ["Cu", 7.719, 3.947, 2.855], ["Cu", 8.41, 7.443, 2.861], ["Cu", 5.266, 4.435, 3.218], ["Cu", 4.542, 0.901, 3.229], ["Cu", 5.953, 7.922, 3.237], ["Cu", 2.799, 4.93, 3.532], ["Cu", 2.1, 1.386, 3.559], ["Cu", 3.503, 8.403, 3.602], ["Cu", 8.738, 1.883, 3.877], ["Cu", 10.15, 8.898, 3.936], ["Cu", 9.479, 5.449, 3.95], ["Cu", 6.308, 2.395, 4.248], ["Cu", 7.68, 9.384, 4.299], ["Cu", 7.021, 5.922, 4.301], ["Cu", 4.539, 6.39, 4.644], ["Cu", 3.878, 2.897, 4.656], ["Cu", 5.25, 9.852, 4.716], ["Cu", 1.369, 3.366, 4.869], ["Cu", 2.787, 10.358, 4.954], ["Cu", 2.095, 6.901, 5.076], ["Cu", 8.093, 3.909, 5.343], ["Cu", 7.326, 0.318, 5.377], ["Cu", 8.75, 7.387, 5.41], ["Cu", 4.882, 0.88, 5.723], ["Cu", 5.656, 4.409, 5.732], ["Cu", 6.241, 7.81, 5.815], ["Cu", 3.077, 4.819, 5.966], ["Cu", 2.497, 1.339, 6.031], ["Cu", 3.812, 8.315, 6.198], ["Cu", 9.067, 1.787, 6.317], ["Cu", 10.486, 8.869, 6.459], ["Cu", 9.799, 5.401, 6.53], ["Cu", 6.667, 2.32, 6.644], ["Cu", 7.981, 9.31, 6.72], ["Cu", 7.361, 5.86, 6.854], ["Cu", 4.659, 6.202, 7.136], ["Cu", 4.369, 2.983, 7.221], ["Cu", 1.594, 3.231, 7.221], ["Cu", 5.484, 9.768, 7.277], ["Cu", 3.159, 10.35, 7.362], ["Cu", 2.324, 6.927, 7.744], ["Cu", 8.315, 3.702, 7.828], ["Cu", 8.92, 7.358, 7.983], ["Cu", 7.904, 0.531, 8.009], ["F", 7.222, 10.344, 8.344], ["Cu", 6.192, 7.516, 8.372], ["Cu", 2.95, 4.666, 8.395], ["Cu", 2.914, 1.565, 8.48], ["Cu", 6.06, 4.725, 8.544], ["F", 9.43, 9.21, 8.88], ["Cu", 6.518, 2.378, 8.985], ["Cu", 3.886, 8.522, 9.055], ["Cu", 9.77, 5.312, 9.058], ["Cu", 0.956, 2.854, 9.458], ["Cu", 1.208, 0.377, 9.604], ["Cu", 4.276, 6.134, 9.609], ["Cu", 4.409, 3.362, 9.8], ["Cu", 7.661, 6.37, 9.95], ["Cu", 7.428, 8.921, 9.96], ["Cu", 4.838, 0.952, 10.028], ["Cu", 7.963, 3.936, 10.266], ["Cu", 2.045, 6.933, 10.352], ["Cu", 8.278, 1.437, 10.415], ["Cu", 10.766, 9.406, 10.442], ["Cu", 2.392, 4.466, 10.763], ["Cu", 5.198, 9.956, 10.849], ["Cu", 5.645, 7.54, 10.931], ["Cu", 2.709, 1.929, 10.938], ["Cu", 5.869, 4.962, 11.133], ["Cu", 6.217, 2.481, 11.406], ["Cu", 8.707, 10.495, 11.478], ["Cu", 9.057, 7.913, 11.48], ["Cu", 9.401, 5.473, 11.588], ["Cu", 3.454, 8.473, 11.803], ["Cu", 0.609, 2.983, 11.875], ["Cu", 0.941, 0.467, 11.968], ["Cu", 3.816, 6.017, 12.066], ["Cu", 4.116, 3.509, 12.318], ["Cu", 6.966, 9.025, 12.418], ["Cu", 4.471, 0.994, 12.432], ["Cu", 7.29, 6.492, 12.526], ["Cu", 7.628, 4.023, 12.763], ["Cu", 10.449, 9.496, 12.919], ["Cu", 7.979, 1.518, 12.923], ["Cu", 1.71, 7.013, 12.96], ["Cu", 2.028, 4.534, 13.231], ["Cu", 4.831, 10.029, 13.384], ["Cu", 2.361, 2.028, 13.41], ["Cu", 5.196, 7.545, 13.451], ["Cu", 5.533, 5.042, 13.674], ["Cu", 5.873, 2.553, 13.871], ["Cu", 6.241, 0.043, 13.933], ["Cu", 8.698, 8.045, 13.962], ["Cu", 9.048, 5.558, 14.124], ["Cu", 9.379, 3.068, 14.352], ["Cu", 3.098, 8.564, 14.399], ["Cu", 0.621, 0.554, 14.429], ["Cu", 3.438, 6.073, 14.58], ["Cu", 3.765, 3.577, 14.822], ["Cu", 4.12, 1.076, 14.901], ["Cu", 6.587, 9.082, 14.907], ["Cu", 6.942, 6.582, 15.04]], "upper_crystal": {"fills_the_heights_above_A": 15.158, "vectors_A": [[9.1162, 0.0, 0.0], [2.1037, 10.5187, 0.0], [0.3506, -2.5011, 0.1192]], "atoms_A": [["Cu", 6.936, 6.59, 15.098]]}}, "run_times": ["search for the boundary's low forms, on the learned potentials NEP89, PET-MAD-XS and PET-MAD, 3 runs: 4,198 to 4,248 s each on 32 vCPUs (AMD EPYC).", "anneals by molecular dynamics, and relaxations with a learned potential, and not DFT (251 atoms): 975 s on one shared H100.", "r²SCAN relaxation of a form of the boundary, in our DFT code, 7 runs (249 to 251 atoms): 15 to 24 s each on one H100.", "r²SCAN single points of the grains' perfect crystals, in our DFT code, 2 runs (1 atoms): 9 to 13 s each on one H200.", "r²SCAN relaxation of the clean boundary, in our DFT code (249 atoms): 10 s on one H200.", "relaxations of the guest in the perfect crystal's holes, on the learned potential PET-MAD (145 atoms): 173 s on 32 vCPUs (AMD EPYC).", "r²SCAN relaxation of the guest in the perfect crystal, in our DFT code, 3 runs (144 to 145 atoms): 14 to 16 s each on one H200.", "r²SCAN single point of the perfect supercell, in our DFT code, 2 runs (144 atoms): 8 to 85 s each on one H200.", "r²SCAN single point of the guest in the perfect crystal, in our DFT code (144 atoms): 121 s on one H200.", "PBEsol relaxation of the bulk, in our DFT code (1 atoms): 6 s on 16 vCPUs (AMD EPYC).", "PBEsol single point of the guest in the perfect crystal, in our DFT code (144 atoms): 52 s on one H200.", "PBEsol single point of the perfect supercell, in our DFT code (144 atoms): 35 s on one H200.", "RPBE relaxation of the bulk, in our DFT code (1 atoms): 6 s on 16 vCPUs (AMD EPYC).", "RPBE single point of the guest in the perfect crystal, in our DFT code (144 atoms): 65 s on one H200.", "RPBE single point of the perfect supercell, in our DFT code (144 atoms): 41 s on one H200.", "r²SCAN single point of the bicrystal with its guests, in our DFT code (251 atoms): 86 s on one H100.", "PBEsol single point of the bicrystal with its guests, in our DFT code (251 atoms): 42 s on one H100.", "PBEsol single points of the grains' perfect crystals, in our DFT code (1 atoms): 14 s on one H200.", "RPBE single point of the bicrystal with its guests, in our DFT code (251 atoms): 46 s on one H100.", "RPBE single points of the grains' perfect crystals, in our DFT code (1 atoms): 12 s on one H200.", "r²SCAN single point of the bicrystal, in our DFT code (249 atoms): 96 s on one H200.", "PBEsol single point of the bicrystal, in our DFT code (249 atoms): 43 s on one H200.", "RPBE single point of the bicrystal, in our DFT code (249 atoms): 45 s on one H200.", "r²SCAN transmission in our DFT code (379 atoms): 290 s on one H100.", "PBEsol transmission in our DFT code (379 atoms): 257 s on one H100.", "LAK transmission in our DFT code (379 atoms): 297 s on one H100.", "r²SCAN transmission in our DFT code (378 atoms): 254 s on one H200.", "PBEsol transmission in our DFT code (378 atoms): 226 s on one H200.", "LAK transmission in our DFT code (378 atoms): 264 s on one H200.", "r²SCAN relaxation of the boundary with its guests taken out again, in our DFT code (247 atoms): 32 s on one H100."]}